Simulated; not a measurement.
{"formula": "Sc6P2S3", "space_group": "C2/m", "property": "Bader charges", "method": {"name": "r²SCAN, with Bader's analysis of the density", "program": "our DFT code", "known_error": "In our tests on over 100 crystals, our DFT code's and VASP's mean charges of an element differed by 0.01 e in the median, and by about 0.3 e at most, in perchlorates, where our DFT code's match a calculation with all the electrons."}, "notes": ["A Bader charge is not an oxidation state: in a salt it's usually smaller, and in an alloy it also counts how the atoms share the space.", "Our own script averages the atoms' charges, and gives any maximum of the density on a bond between two like atoms of a non-metal or metalloid to those atoms.", "Electrons between the atoms, as in an electride, count as an atom's unless the density has a maximum there."], "structure": {"cell": {"a": 6.362, "b": 11.001, "c": 6.406, "beta": 109.33}, "sites": [["Sc", "4i", 0.2406, 0, 0.2502], ["Sc", "8j", 0.2453, 0.1717, 0.7523], ["P", "4g", 0, 0.1665, 0], ["S", "2c", 0, 0, 0.5], ["S", "4h", 0, 0.3346, 0.5]], "relaxed_in": "r²SCAN", "starting_structure": "a calculated one from the Alexandria database"}, "values": {"mean_charges_e": {"Sc": 1.49, "P": -2.05, "S": -1.61}, "mean_basin_volumes_Å3": {"Sc": 13.3, "P": 28.1, "S": 25.2}}, "ground_state": {"method": "r²SCAN", "program": "our DFT code", "energy_above_hull_meV_per_atom": 13, "magnetic_order": "none"}, "run_times": {"this_property": ["Our DFT code, r²SCAN single point with Bader charges (11 atoms, 8×8×8 k-mesh): 16 s on 16 vCPUs (AMD EPYC)."]}}